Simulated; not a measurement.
{"material": "LaSn₃ on c-BN(001)", "family": "contacts to nitride semiconductors", "design": {"semiconductor": "c-BN", "face": "(001)", "contact": "LaSn3"}, "name": "LaSn₃ on c-BN(001)", "semiconductor": "c-BN", "semiconductor_face": "(001)", "contact": "LaSn3", "contact_structure": "relaxed from COD 5910073", "contact_space_group": "Pm-3m", "spin": "none, so any magnetic order is left out", "terminating_element": null, "segregated_element": null, "method": "Periodic cells of alternating semiconductor and contact, each with two interfaces and its own orientation of the contact, which takes the strain. The learned potential PET-MAD chose each cell's endings and arrangement. Our DFT code then relaxed all but the semiconductor's middle in r²SCAN (PAW, 480 eV). A barrier joins r²SCAN's Fermi level to the bulk's HSE06 band edges through the electrostatic potential in that middle, with spin–orbit coupling in the valence edge. It and the interface energy are means of the cell's two interfaces. The interface energy is against the bulk semiconductor and the strained contact, whose strain energy is the learned potential's, at the chemical potentials given, which are in the middle of any range that is left free, and against the pure element for any added atoms. That with no reservoir has each cell at the potentials that favour it least, of those that the two crystals allow. A relaxation has settled once its forces are under 0.12 eV/Å and the next step promises under 0.03 eV, or once they are under 0.35 eV/Å and two steps have gained under 0.03 eV.", "check_against_measurements": {"summary": "This method failed its comparison with measurements on such contacts. Against published electron barriers of 13 contacts on GaN and AlN, it was 1.16 eV off (root mean square), though studies of n-type and p-type layers differ by more than that among themselves. Within one study, the difference between two contacts was 1.00 eV off, which is worse than the 0.42 eV of predicting none. AlGaN₂, BN, most compounds and interface energies are unchecked. That comparison came before the search was made to favour stoichiometric faces, and a rerun of most of its cases was still worse than predicting none. The calculated gaps of GaN and AlN are 3.15 and 5.61 eV, against a measured 3.43 (Liu et al., MRS Proceedings) and 6.02 (Physical Review B 82, 075208, 2010). So these values are this method's, and aren't known to be a real contact's.", "properties": {}}, "notes": ["with one cell, the barrier is that of the arrangement found, and another search could give a different one", "every interface is clean and at 0 K; the search lets the outer 3 to 4 Å of each crystal mix, which for a reactive metal can take up most or all of the contact, as that may be only 11 Å thick", "the search is short and can miss the lowest arrangement, and the barriers have no image lowering or band bending", "the k-mesh is shifted to leave out the zone's centre, so states at a band's very edge aren't sampled; a negative barrier means that the Fermi level lies in the band, and its size is rough", "VASP supplied the band edges' small steps from the k-mesh to the true extrema, and the spin–orbit shift", "in choosing the cells, any more or less N than a stoichiometric face has was priced at whichever end of the semiconductor's range of chemical potentials favours it least"], "electron_barrier_eV": 4.38, "hole_barrier_eV": 1.41, "hse06_band_gap_eV": 5.78, "interface_energy_J_per_m2": 3.15, "interface_energy_with_no_reservoir_J_per_m2": 3.55, "values_are": "means over the cells", "cells_without_a_result": 0, "barrier_standard_error_eV": 0.27, "barrier_standard_error_is": "from the difference between a cell's two interfaces", "chemical_potentials_against_the_elements_eV": {"B": -1.32, "N": -1.32, "La": -1.31, "Sn": -0.44}, "cells": [{"contact_face": "(100)", "contact_strains_percent": [6.5, 6.5], "area_angstrom2": 26.1, "formula": "B40La4N40Sn9", "electron_barrier_eV": 4.38, "hole_barrier_eV": 1.41, "interface_energy_J_per_m2": 3.15, "rough_electron_barriers_at_the_semiconductors_upper_and_lower_faces_from_the_field_in_its_middle_eV": [4.11, 4.65], "k_mesh": [6, 6, 1], "largest_force_eV_per_angstrom": 0.116, "relaxation_settled": true, "thickest_mixed_layer_angstrom": 0.0, "contact_atoms": 13, "contact_atoms_over_3.6_angstrom_from_the_semiconductors": 9, "structure_from_the_learned_potential": {"lattice_angstrom": [[5.11, 0.0, 0.0], [0.0, 5.11, 0.0], [-1.407, 1.598, 34.13]], "species": ["Sn", "Sn", "Sn", "La", "B", "B", "N", "N", "N", "N", "B", "B", "B", "B", "N", "N", "N", "N", "B", "B", "B", "B", "N", "N", "N", "N", "B", "B", "B", "B", "N", "N", "N", "N", "B", "B", "B", "B", "N", "N", "N", "N", "B", "B", "B", "B", "N", "N", "N", "N", "B", "B", "B", "B", "N", "N", "N", "N", "B", "B", "B", "B", "N", "N", "N", "N", "B", "B", "B", "B", "N", "N", "N", "N", "B", "B", "B", "B", "N", "N", "N", "N", "B", "B", "La", "Sn", "Sn", "Sn", "La", "Sn", "Sn", "Sn", "La"], "cartesian_positions_angstrom": [[2.496, 3.656, -12.846], [0.062, 1.334, -12.754], [5.12, 3.856, -11.031], [2.556, 1.277, -9.822], [1.634, 3.836, -8.782], [3.457, 3.836, -8.772], [3.808, 2.598, -8.107], [1.298, 2.596, -8.105], [1.299, 5.076, -8.104], [3.811, 5.073, -8.106], [5.109, 2.548, -7.282], [0.001, 0.005, -7.279], [2.553, 2.539, -7.185], [2.554, 0.021, -7.184], [-0.002, 1.278, -6.343], [0.002, 3.83, -6.316], [2.552, 1.28, -6.285], [2.554, 3.835, -6.278], [3.844, 1.278, -5.416], [1.262, 1.274, -5.415], [1.267, 3.832, -5.411], [3.845, 3.833, -5.412], [3.837, 0.003, -4.509], [3.838, 2.553, -4.51], [1.272, 2.552, -4.511], [1.272, -0.0, -4.51], [2.556, 2.552, -3.613], [2.554, 0.003, -3.612], [5.111, 2.554, -3.61], [5.112, 0.001, -3.611], [2.555, 3.832, -2.71], [2.555, 1.278, -2.71], [5.11, 3.832, -2.71], [5.11, 1.278, -2.71], [3.832, 1.278, -1.807], [3.832, 3.832, -1.807], [1.278, 1.278, -1.807], [1.278, 3.832, -1.807], [3.832, 2.555, -0.903], [3.832, 5.11, -0.903], [1.278, 2.555, -0.903], [1.278, 5.11, -0.903], [0.0, 0.0, 0.0], [0.0, 2.555, 0.0], [2.555, 0.0, 0.0], [2.555, 2.555, 0.0], [0.0, 1.278, 0.903], [0.0, 3.832, 0.903], [2.555, 1.278, 0.903], [2.555, 3.832, 0.903], [1.278, 3.832, 1.807], [1.278, 1.278, 1.807], [3.832, 3.832, 1.807], [3.832, 1.278, 1.807], [1.278, 5.11, 2.71], [1.278, 2.555, 2.71], [3.832, 5.11, 2.71], [3.832, 2.555, 2.71], [2.552, 2.556, 3.613], [2.554, 0.001, 3.608], [0.005, 2.558, 3.613], [0.002, -0.001, 3.608], [0.002, 3.839, 4.513], [2.552, 3.839, 4.508], [0.0, 1.272, 4.506], [2.553, 1.272, 4.512], [3.83, 3.844, 5.411], [3.835, 1.263, 5.411], [1.28, 3.848, 5.415], [1.276, 1.262, 5.414], [3.832, 2.553, 6.279], [1.276, 2.555, 6.294], [3.828, 5.108, 6.314], [1.278, 5.109, 6.343], [0.023, 2.554, 7.187], [2.533, 2.552, 7.187], [0.003, 5.109, 7.274], [2.55, 5.107, 7.279], [5.066, 1.279, 8.116], [2.599, 3.824, 8.118], [5.066, 3.827, 8.118], [2.598, 1.276, 8.123], [3.832, 1.678, 8.699], [3.832, 3.429, 8.723], [1.27, 2.583, 9.83], [3.8, 3.126, 12.247], [1.003, 0.068, 12.268], [3.842, 0.172, 14.43], [1.332, 2.601, 14.515], [1.14, 0.104, 16.723], [3.849, 2.899, 16.741], [3.831, 0.183, 18.811], [1.304, 2.658, 18.96]]}, "structure_relaxed_in_r2scan": {"lattice_angstrom": [[5.11, 0.0, 0.0], [0.0, 5.11, 0.0], [-1.308, 1.662, 34.311]], "species": ["Sn", "Sn", "Sn", "La", "B", "B", "N", "N", "N", "N", "B", "B", "B", "B", "N", "N", "N", "N", "B", "B", "B", "B", "N", "N", "N", "N", "B", "B", "B", "B", "N", "N", "N", "N", "B", "B", "B", "B", "N", "N", "N", "N", "B", "B", "B", "B", "N", "N", "N", "N", "B", "B", "B", "B", "N", "N", "N", "N", "B", "B", "B", "B", "N", "N", "N", "N", "B", "B", "B", "B", "N", "N", "N", "N", "B", "B", "B", "B", "N", "N", "N", "N", "B", "B", "La", "Sn", "Sn", "Sn", "La", "Sn", "Sn", "Sn", "La"], "cartesian_positions_angstrom": [[2.5, 3.438, -12.901], [-0.02, 1.402, -12.835], [5.116, 3.892, -11.162], [2.554, 1.27, -9.774], [1.608, 3.834, -8.775], [3.5, 3.834, -8.767], [3.83, 2.593, -8.131], [1.283, 2.594, -8.129], [1.283, 5.073, -8.126], [3.829, 5.073, -8.127], [5.111, 2.55, -7.271], [0.0, 0.003, -7.269], [2.556, 2.542, -7.192], [2.556, 0.013, -7.189], [0.003, 1.277, -6.349], [0.003, 3.83, -6.325], [2.554, 1.278, -6.313], [2.557, 3.832, -6.288], [3.846, 1.277, -5.425], [1.265, 1.281, -5.422], [1.27, 3.835, -5.415], [3.846, 3.832, -5.417], [3.837, 0.002, -4.516], [3.837, 2.551, -4.516], [1.274, 2.554, -4.514], [1.274, 0.008, -4.515], [2.556, 2.553, -3.615], [2.556, 0.002, -3.616], [5.111, 2.554, -3.612], [5.111, 0.001, -3.613], [2.555, 3.832, -2.71], [2.555, 1.278, -2.71], [5.11, 3.832, -2.71], [5.11, 1.278, -2.71], [3.832, 1.278, -1.807], [3.832, 3.832, -1.807], [1.278, 1.278, -1.807], [1.278, 3.832, -1.807], [3.832, 2.555, -0.903], [3.832, 5.11, -0.903], [1.278, 2.555, -0.903], [1.278, 5.11, -0.903], [0.0, 0.0, 0.0], [0.0, 2.555, 0.0], [2.555, 0.0, 0.0], [2.555, 2.555, 0.0], [0.0, 1.278, 0.903], [0.0, 3.832, 0.903], [2.555, 1.278, 0.903], [2.555, 3.832, 0.903], [1.278, 3.832, 1.807], [1.278, 1.278, 1.807], [3.832, 3.832, 1.807], [3.832, 1.278, 1.807], [1.278, 5.11, 2.71], [1.278, 2.555, 2.71], [3.832, 5.11, 2.71], [3.832, 2.555, 2.71], [2.553, 2.556, 3.611], [2.553, 0.0, 3.608], [0.002, 2.555, 3.611], [0.002, -0.0, 3.609], [0.001, 3.835, 4.515], [2.554, 3.837, 4.516], [0.003, 1.274, 4.515], [2.552, 1.274, 4.514], [3.832, 3.844, 5.413], [3.832, 1.269, 5.41], [1.277, 3.845, 5.416], [1.278, 1.262, 5.417], [3.833, 2.555, 6.286], [1.278, 2.553, 6.316], [3.829, 5.112, 6.323], [1.276, 5.108, 6.343], [0.017, 2.555, 7.19], [2.538, 2.555, 7.192], [0.003, 5.11, 7.264], [2.547, 5.11, 7.266], [5.077, 1.267, 8.135], [2.589, 3.841, 8.135], [5.074, 3.841, 8.135], [2.586, 1.267, 8.137], [3.832, 1.659, 8.676], [3.832, 3.45, 8.694], [1.268, 2.581, 9.798], [3.774, 3.208, 12.274], [0.95, 0.056, 12.3], [3.84, 0.18, 14.476], [1.342, 2.589, 14.585], [1.1, 0.063, 16.823], [3.841, 3.076, 16.82], [3.851, 0.151, 19.052], [1.295, 2.605, 19.062]]}}], "notes_on_the_results": {"notes": ["the search could add or remove atoms at the chemical potentials given, as if from a reservoir, and the interface energy includes what that gained; had the two crystals been their only source, with pure elements left over, the same cells would give 3.55 J/m², or less if those elements reacted in turn"]}, "run_times": ["structure search with the learned potential PET-MAD (93 atoms): 326 s on 16 vCPUs (Intel Xeon).", "r²SCAN relaxation in our DFT code (93 atoms): 141 s on 16 vCPUs (AMD EPYC).", "r²SCAN single point in our DFT code (93 atoms): 108 s on 16 vCPUs (AMD EPYC)."]}